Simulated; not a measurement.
{"formula": "NbO(PO4)", "space_group": "Pnma", "property": "Bader charges", "method": {"name": "r²SCAN, with Bader's analysis of the density", "program": "our DFT code", "known_error": "In our tests on over 100 crystals, our DFT code's and VASP's mean charges of an element differed by 0.01 e in the median, and by about 0.3 e at most, in perchlorates, where our DFT code's match a calculation with all the electrons."}, "notes": ["Sites are numbered by element in the order of the structure's list, and are given only where an element's atoms differ by 0.05 e or more.", "A Bader charge is not an oxidation state: in a salt it's usually smaller, and in an alloy it also counts how the atoms share the space.", "Our own script averages the atoms' charges, and gives any maximum of the density on a bond between two like atoms of a non-metal or metalloid to those atoms.", "The remaining notes are on the crystal's structure and ground state.", "A crystal with this formula and space group has been made, but this one began from another, predicted structure, and needn't have the same arrangement of atoms.", "In a wide-gap oxide of Ti, V, Nb, Ta, Mo or W, the gap in r²SCAN is typically 0 to 15% below the measured edge of absorption, by our tests."], "values": {"mean_charges_e": {"Nb": 2.96, "P": 3.91, "O": -1.37}, "charges_of_unlike_sites_e": {"O1": -1.47, "O2": -1.44, "O3": -1.05, "O4": -1.46}, "mean_basin_volumes_Å3": {"Nb": 9.1, "P": 2.7, "O": 15.9}}, "structure": {"cell": {"a": 7.553, "b": 6.466, "c": 7.504}, "sites": [["Nb", "4c", 0.1533, 0.25, 0.2409], ["P", "4c", 0.3774, 0.25, 0.6199], ["O", "4c", 0.0461, 0.25, 0.9938], ["O", "4c", 0.2128, 0.25, 0.4979], ["O", "4c", 0.3795, 0.25, 0.1758], ["O", "8d", 0.1263, 0.5581, 0.2381]], "relaxed_in": "r²SCAN", "starting_structure": "a calculated one from the Materials Project"}, "ground_state": {"method": "r²SCAN", "program": "our DFT code", "energy_above_hull_meV_per_atom": 11, "magnetic_order": "none"}, "notes_on_the_results": {"notes": ["The remaining notes are on the crystal's structure and ground state.", "The crystal lies 11 meV per atom above another structure of this formula, a measured one (COD 8103499) in space group P2_1/c."]}, "run_times": {"this_property": ["Our DFT code, r²SCAN single point with Bader charges (28 atoms, 120 k-points): 17 s on 16 vCPUs (AMD EPYC)."]}}